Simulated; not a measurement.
{"formula": "Cu3Ni(OH)6Cl2", "space_group": "R-3m", "property": "orbital make-up of the electronic states", "method": {"name": "r²SCAN+U (U = 3 eV on Cu and 2.4 eV on Ni), with Löwdin's projections of the states", "program": "our DFT code", "known_error": "In our tests on eleven compounds of Cr to Ni, VASP's U, which acts on other orbitals than our DFT code's, gave the d states 1 to 9 points more of the valence edge, in one made the lowest empty state another band's, and moved the d states' centre up by up to 0.4 eV and the anion's p down by up to 0.6 in the five where those were compared, while another choice of orbitals often changes a share by 10 to 60% of itself."}, "notes": ["Our DFT code projects the states on free atoms' orbitals, made orthogonal by Löwdin's method, and our own script averages over energy, so counts and shares are approximate.", "A shell's centre is the mean energy of the middle 80% of its filled states, over all its element's atoms, and its marks are the means around their 10% and 90% points. Its count includes its share of the bonds, so a formally empty shell has one too.", "What a shell has below the lowest energy that is counted, as in the 2s bands of N, O and F, is left out, so its count can be short.", "Energies are from the valence-band top, and states are counted down to −12 eV. A shell may have gaps between its marks, so its centre is a mean and needn't be a level. Weight in a distant band can pull a mark far out, and the centre too.", "The U lowers the filled states of the shell that it acts on and raises the empty ones, so these figures depend on its size.", "The shares of the highest filled and the lowest empty state are means over any states that are degenerate with them. Those within 0.3 eV can differ, since a flatter band nearby can outweigh that state.", "The rest of the states lies in shells that aren't named, such as most elements' outer s, or in no orbital, as between the atoms. Most metals' empty p shells aren't projected on, so their neighbours' counts and shares take in part of that weight.", "The remaining notes are on the crystal's structure and ground state.", "A non-collinear magnetic order, of which none was calculated, may be lower.", "In our tests on ten oxides and oxychlorides of divalent Cu, the gap in r²SCAN with a U missed measured ones by 0.4 eV on average, and was from 1.0 too narrow to 0.4 too wide.", "r²SCAN+U can choose the wrong magnetic order, or give one to a crystal that really has none.", "Where Cu is beyond divalent, the gap and the moments can be false: r²SCAN with a U gave both to LaCuO₃, whose films are paramagnetic metals (Wang et al., arXiv:2504.07369, 2025)."], "caution": "The crystal's structure or ground state is in some doubt; see the notes after the results.", "structure": {"cell": {"a": 6.865, "c": 13.764}, "sites": [["Cu", "9d", 0.5, 0, 0.5], ["Ni", "3a", 0, 0, 0], ["O", "18h", 0.1261, 0.8739, 0.1047], ["H", "18h", 0.1327, 0.8673, 0.5915], ["Cl", "6c", 0, 0, 0.3088]], "relaxed_in": "r²SCAN+U (U = 3 eV on Cu and 2.4 eV on Ni)", "starting_structure": "a calculated one from the Materials Project"}, "values": {"filled_shells": {"Cu 3d": {"electrons_per_atom": 9.2, "centre_eV": -3.32, "lower_mark_eV": -5.5, "upper_mark_eV": -1.5}, "Ni 3d": {"electrons_per_atom": 8.2, "centre_eV": -2.26, "lower_mark_eV": -5.1, "upper_mark_eV": -0.8}, "O 2p": {"electrons_per_atom": 5.1, "centre_eV": -3.8, "lower_mark_eV": -7.0, "upper_mark_eV": -0.9}, "H 1s": {"electrons_per_atom": 0.3, "centre_eV": -6.19, "lower_mark_eV": -7.7, "upper_mark_eV": -2.7}, "Cl 3p": {"electrons_per_atom": 5.6, "centre_eV": -1.61, "lower_mark_eV": -3.7, "upper_mark_eV": -0.5}}, "shares_within_0.3_eV_of_the_valence_band_top_percent": {"O 2p": 62, "Ni 3d": 14, "Cu 3d": 13, "Cl 3p": 9, "the rest": 2}, "shares_within_0.3_eV_of_the_conduction_band_bottom_percent": {"Cu 3d": 71, "O 2p": 21, "Cl 3p": 1, "the rest": 6}, "shares_of_the_highest_filled_state_percent": {"O 2p": 72, "Ni 3d": 18, "Cu 3d": 8, "Cl 3p": 1, "the rest": 1}, "shares_of_the_lowest_empty_state_percent": {"Cu 3d": 73, "O 2p": 19, "Cl 3p": 1, "H 1s": 1, "the rest": 7}}, "ground_state": {"method": "r²SCAN+U", "program": "our DFT code", "energy_above_hull_meV_per_atom": 0, "magnetic_order": "antiferromagnetic"}, "notes_on_the_results": {"notes": ["The remaining notes are on the crystal's structure and ground state.", "In its magnetic order, a distortion shifts atoms by up to 0.01 Å, which is averaged out in the structure that is given.", "The electrons with a U may settle in several states, and this is the lowest that a search found in this cell."]}, "run_times": {"this_property": ["Our DFT code, r²SCAN+U single point with density of states (36 atoms, 60 k-points, 560-point k-mesh for the density of states, spin-polarised): 6.4 min on 16 vCPUs (AMD EPYC)."]}}